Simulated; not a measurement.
{"formula": "InO", "space_group": "I4/mmm", "property": "dielectric response", "method": {"name": "r²SCAN perturbation theory, at 0 K", "program": "dft", "known_error": "In our tests against measurements, in r²SCAN, electronic permittivities of main-group and closed-shell compounds were typically 4% too high (65 crystals), and static ones under 20 were 4% off (85, mostly measured at room temperature)."}, "notes": ["In our tests on crystals that have gaps under 1.5 eV and no Pb or Bi, the electronic permittivity was up to 40% off.", "The indices and the reflectance, at normal incidence, hold well below the gap and above the vibrations, and the polarisability is by Clausius and Mossotti's relation. A single permittivity is a mean over directions, and the single index and the reflectance follow from the mean electronic permittivity. The principal indices are listed lowest first, and the birefringence is their spread.", "Tensors have x along a and y in the plane of a and b.", "The listed frequencies are harmonic, at Γ and transverse, with each degenerate set given once. Stability away from Γ wasn't calculated.", "The remaining notes are on the crystal's structure and ground state.", "The gap of an oxide of Zn, Cd, In or tetravalent Sn in r²SCAN is often half the real one."], "values": {"static_permittivity": 10.2, "electronic_permittivity": 5.25, "ionic_permittivity": 4.95, "refractive_index": 2.29, "principal_refractive_indices": [2.12, 2.12, 2.601], "birefringence": 0.48, "reflectance_below_the_gap": 0.154, "electronic_polarisability_Å3_per_formula_unit": 5.1, "static_permittivity_tensor": [[9.38, 0, 0], [0, 9.38, 0], [0, 0, 11.8]], "electronic_permittivity_tensor": [[4.49, 0, 0], [0, 4.49, 0], [0, 0, 6.76]], "born_charges_e": [{"site": "In", "mean": 2.58}, {"site": "O", "mean": -2.58}], "infrared_active_frequencies_cm-1": [355, 362], "permittivity_that_each_adds": [1.69, 3.26], "other_optical_frequencies_cm-1": [136, 241, 299, 529], "highest_polar_longitudinal_frequency_cm-1": 523}, "structure": {"cell": {"a": 3.914, "c": 9.507}, "sites": [["In", "4e", 0, 0, 0.1458], ["O", "4d", 0, 0.5, 0.25]], "relaxed_in": "r²SCAN", "starting_structure": "a calculated one from the Alexandria database"}, "ground_state": {"method": "r²SCAN", "program": "dft", "energy_above_hull_meV_per_atom": 0, "magnetic_order": "none"}, "notes_on_the_results": {"notes": ["Of the 4.95 that the ions add to the mean permittivity, 3.26 comes from the vibration at 362 cm⁻¹ (kinetic energy 88% O and 12% In) and 1.69 from that at 355 cm⁻¹ (88% O and 12% In). The polar vibrations' mean frequency, weighted by what each adds and taken over inverse squares, is 360 cm⁻¹.", "The lowest optical vibration's kinetic energy is 99% In, and the highest one's 99% O.", "The structure's symmetry forbids piezoelectricity."]}, "run_times": {"this_property": ["r²SCAN DFPT Γ-point phonons, permittivity and Born charges with their ground state (4 atoms, 288 k-points, 3,240-point k-mesh for the field's response in a reduced basis): 73 s on 16 vCPUs (AMD EPYC)."]}}